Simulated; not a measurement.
{"formula": "V2MnB2", "space_group": "Immm", "property": "magnetic ordering temperature, exchange couplings and magnons", "method": {"name": "r²SCAN linear response, with a classical Monte Carlo", "program": "The DFT code and UppASD 6.0.2"}, "notes": ["The spins are turned slightly, with all the electrons free to relax, and the energy is mapped on E = −Σ J e·e over pairs of unit vectors, so a positive J favours parallel spins.", "The model leaves out anisotropy, which can hold a collinear order against a small gain.", "The Curie–Weiss temperature is much rougher than an ordering temperature, and can have the wrong sign where couplings compete.", "A coupling's neighbours are the number of such pairs that an atom of its first site has, on average.", "The remaining notes are on the crystal's structure and ground state.", "r²SCAN can give a metal moments that are too large, or that the real one lacks, and can choose the wrong order."], "caution": "Some of these results are doubtful; see the notes after them.", "structure": {"cell": {"a": 3.086, "b": 4.574, "c": 6.766}, "sites": [["V", "4i", 0, 0, 0.2907], ["Mn", "2b", 0, 0.5, 0.5], ["B", "4g", 0, 0.3099, 0]], "relaxed_in": "r²SCAN", "starting_structure": "a guess, made by putting other elements into a known structure and scaling its cell"}, "values": {"neel_temperature_K": null, "mean_field_temperature_K": null, "curie_weiss_temperature_K": 103, "model_keeps_the_order": false, "magnon_bandwidth_meV": null, "mean_spins_with_what_they_induce_μB": {"V": 0.34, "Mn": 1.85}, "chief_couplings": [{"pair": "V–Mn", "distance_Å": 2.5, "neighbours": 2, "spins": "opposed", "J_meV": -17.9}, {"pair": "V–Mn", "distance_Å": 2.69, "neighbours": 2, "spins": "parallel", "J_meV": -2.8}, {"pair": "V–V", "distance_Å": 2.81, "neighbours": 4, "spins": "opposed", "J_meV": -4.6}, {"pair": "V–V", "distance_Å": 2.83, "neighbours": 1, "spins": "parallel", "J_meV": -0.6}, {"pair": "V–V", "distance_Å": 3.09, "neighbours": 2, "spins": "parallel", "J_meV": -2.1}, {"pair": "Mn–Mn", "distance_Å": 3.09, "neighbours": 2, "spins": "parallel", "J_meV": 61.7}, {"pair": "Mn–Mn", "distance_Å": 4.37, "neighbours": 8, "spins": "opposed", "J_meV": -5.6}, {"pair": "Mn–Mn", "distance_Å": 5.52, "neighbours": 4, "spins": "parallel", "J_meV": -6.9}, {"pair": "Mn–Mn", "distance_Å": 6.17, "neighbours": 10, "spins": "80% opposed", "J_meV": 4.1}]}, "ground_state": {"method": "r²SCAN", "program": "dft", "energy_above_hull_meV_per_atom": 118, "magnetic_order": "antiferromagnetic"}, "notes_on_the_results": {"notes": ["The state that began with all its spins parallel has moments of quite other sizes and reversed spins on V, and lies 6.0 meV per spin above this order in r²SCAN, which is far less than spins in those directions do in the model. So its spins don't follow the model, and none of these values can be relied on.", "In this calculation it is a metal.", "All of one atom's couplings add up to: V +56.1, Mn +191 meV. In such a sum each counts as positive where it favours this order. The model fades them out between 12 and 24 Å, and each sum is of the faded ones, though the chief couplings are given whole. In the model, parallel spins lie 81 meV per spin above this order, with the structure held.", "Cooled in UppASD, the model ends in a spiral or canted state, 0.62 meV per spin below this order. That gain is 1.2% of the cooled state's energy. In that state the Mn–Mn pairs at 4.37 Å that are opposed in this order have a mean cosine of −0.43, and the Mn–Mn pairs at 5.52 Å that are parallel in this order have a mean cosine of +0.21.", "In a classical Monte Carlo (UppASD) the cooled state orders at 264 K, against 721 K in mean field. Since that state isn't the collinear order that was calculated, neither of its temperatures is given as a value. Couplings from small turns may not hold so far from the calculated order, so they suggest only that turning some spins would lower it. Pairs with the small moments of V carry 51% of the couplings. Such moments change their size as they turn, which the model leaves out, so the temperatures are rough.", "The response is on a k-mesh of 1,024 points, with a smearing of 0.1 eV.", "A metal's distant couplings converge slowly. In our test on 142 metals of up to 16 atoms, by the force theorem, a k-mesh 1.5 times as fine, with the couplings faded out by 36 Å, changed the mean-field temperature by a median 1%. It changed those stiffnesses and magnon speeds that we would give as values by a median 3%, and one in ten by over 14%, and it reversed the order's stability against small turns in 9 of the metals.", "The remaining notes are on the crystal's structure and ground state.", "Another structure of this formula, one from Alexandria in space group P4/mbm, lies 71 meV per atom below the crystal."]}, "run_times": {"this_property": ["r²SCAN single point (10 atoms, 144 k-points, spin-polarised, light settings): 9 s on 4 vCPUs (AMD EPYC).", "r²SCAN single point with exchange couplings (10 atoms, 1,024 k-points, spin-polarised): 21 min on 8 vCPUs (Intel Xeon).", "UppASD, classical Heisenberg Monte Carlo temperature scan with the model's ground state (6 spins and 10,836 couplings per cell, supercells of some thousands of spins): 20 min on 4 vCPUs (AMD EPYC).", "Together these used 4.2 vCPU-hours."]}}